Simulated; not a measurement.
{"formula": "Cs2Sn(NH2)6", "space_group": "P-3", "property": "point defect", "of": {"defect": "Ba on Cs's site"}, "method": {"name": "HSE06 supercell at one k-point, with the atoms held where r²SCAN+rVV10 left them after a search in PBEsol, and corrected for its size", "program": "VASP 6.6.1, with our DFT code for the band gap and the permittivities, and pydefect 0.10.1 for the correction"}, "notes": ["Charges from +1 to −1 were calculated, in a supercell of 126 atoms whose images lie 11.9 Å apart. There, at one mean-value k-point, away from Γ, VASP relaxed eleven defect structures with PBEsol, and then, with r²SCAN+rVV10, the best at each charge that the defect held. A relaxation stops, often at its first step in the second functional, once it is predicted to gain under 4 meV more in the first or 8 meV in the second, and that gain is counted. One that runs out of steps may have up to 50 meV left. The size correction (after Kumagai and Oba) uses a static permittivity of 5.7 to 6.5 by axis.", "This Ba has its usual valence at a charge of +1, so at −1 the last electrons may be trapped on the host's atoms beside it. Only the nearest neighbours are listed, so longer bonds may be left out.", "The remaining notes are on the crystal's structure and ground state.", "The gap in r²SCAN+rVV10 is typically 20 to 30% too narrow, by our tests."], "caution": "Some of these results are doubtful; see the notes after them.", "values": {"host_band_gap_eV": 4.25, "stable_charges": [1, -1], "transition_levels": [{"charges": "+1/-1", "above_valence_band_eV": 3.85, "below_conduction_band_eV": 0.39}]}, "structure": {"cell": {"a": 6.869, "c": 5.554}, "sites": [["Cs", "2d", "1/3", "2/3", 0.2402], ["Sn", "1a", 0, 0, 0], ["N", "6g", 0.1071, 0.3028, 0.7824], ["H", "6g", 0.0682, 0.2584, 0.6064], ["H", "6g", 0.1269, 0.7226, 0.7853]], "relaxed_in": "r²SCAN+rVV10", "starting_structure": "a calculated one from the Materials Project"}, "ground_state": {"method": "r²SCAN+rVV10", "program": "our DFT code", "energy_above_hull_meV_per_atom": 0, "magnetic_order": "none"}, "notes_on_the_results": {"notes": ["VASP then ran HSE06 on two of the defect's structures and on the perfect cell, with the atoms held. Those are the states that were stable in r²SCAN or might become so, and the hybrid hasn't tested any other charge. The valence-band top is the perfect cell's highest level, moved by r²SCAN's step from its k-point to the true top, and the gap of 4.2 eV is HSE06's by our DFT code. These values leave out spin–orbit coupling, which narrows the ground state's gap by 0.03 eV.", "As the Fermi level rises through the gap, the defect's charge goes from +1 to −1. (+1/−1) lies 3.85 eV above the valence-band top and 0.39 eV below the conduction-band bottom. It takes more than one electron at once (negative U), and there the charge 0 lies 0.26 eV higher by a hydrogen-like estimate.", "Counting from the valence-band top, the study from r²SCAN+rVV10's energies, in the same gap, has (+1/−1) at 3.77 eV.", "At a charge of +1, it has 21 H at 2.86 to 3.84 Å, 6 N at 2.89 Å and 3 Sn at 3.95 Å, where Cs had 15 H at 2.95 to 3.45 Å and 6 N at 3.14 to 3.35 Å, and lies 0.5 Å off the site. At a charge of −1, it has 6 N at 2.62 to 3.13 Å and 9 H at 2.82 to 3.31 Å, where Cs had 15 H at 2.95 to 3.45 Å and 6 N at 3.14 to 3.35 Å (of which 6 H are now 3.55 to 4.05 Å away), and lies 0.7 Å off the site, and 3 N atoms have moved 0.9 to 1.1 Å off their sites.", "At a charge of −1 the extra electrons spread widely from each of the search's usual starting structures that settled in PBEsol, whose conduction band lies too low. So four distorted starting structures were relaxed again at a k-point where that band lies 0.61 eV higher. The lowest structure that kept those electrons localised was relaxed in r²SCAN+rVV10 at the usual k-point, and kept them there too.", "HSE06 often makes so wide a gap too narrow, by a few tenths of an eV or, in the widest, by over 2 eV, so levels may lie further from one edge or both than is given, and one just inside the true gap may be missed."], "on_the_method": {"known_error": "Twenty donors' levels were 0.13 eV from measured ones on average, but the eight deeper than 0.1 eV were 0.3 off and the worst 1.2."}}, "run_times": {"this_property": ["Our DFT code, r²SCAN single point (21 atoms, 4×4×4 k-mesh): 10 s on 4 vCPUs (AMD EPYC).", "Our DFT code, r²SCAN single point (21 atoms, 180 k-points): 7 s on 16 vCPUs (AMD EPYC).", "Our DFT code, r²SCAN single point with band energies (21 atoms, 4×4×4 k-mesh, bands at 62 k-points): 8 s on 16 vCPUs (AMD EPYC).", "Our DFT code, r²SCAN single point with band energies (21 atoms, 4×4×4 k-mesh, bands at 3 k-points): 8 s on 4 vCPUs (AMD EPYC).", "Our DFT code, HSE06 single point (21 atoms, 36 k-points): 24 s on 16 vCPUs (AMD EPYC).", "Our DFT code, r²SCAN single point with band energies (21 atoms, 96 k-points, bands at 4 k-points): 12 s on 4 vCPUs (Intel Xeon).", "Our DFT code, r²SCAN DFPT Γ-point phonons, permittivity and Born charges with their ground state (21 atoms, 4×4×4 k-mesh, further k-points of its own for the field's response): 22 s on 16 vCPUs (AMD EPYC).", "pydefect, finite-size charge corrections, 13 runs: 2 to 3 s each on 4 vCPUs (AMD EPYC), summing to 29 s.", "Its runs, timed or not, include those on the perfect crystal, and the semilocal search for the defect's structures."]}}